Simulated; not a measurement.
{"formula": "Cs2KU2O7", "space_group": "Cmcm", "property": "magnetic ordering temperature, exchange couplings and magnons", "method": {"name": "r²SCAN linear response, with a classical Monte Carlo", "program": "The DFT code and UppASD 6.0.2", "known_error": "Our tests had too few crystals with such spins to give its error."}, "notes": ["These values belong to the calculated collinear order, which may well not be the real one, and another order would have others.", "The spins are turned slightly, with all the electrons free to relax, and the energy is mapped on E = −Σ J e·e over pairs of unit vectors, so a positive J favours parallel spins.", "The response is on a k-mesh of 100 points, with 252 empty bands and a smearing of 0.05 eV.", "The response leaves out the U with which the crystal was relaxed.", "The Curie–Weiss temperature is much rougher than an ordering temperature, and can have the wrong sign where couplings compete.", "With the same couplings, quantum spins S would have mean-field and Curie–Weiss temperatures (S + 1)/S times as large as these classical ones.", "An element's sites are numbered as they come in the structure.", "The remaining notes are on the crystal's structure and ground state.", "The ground state's moments on uranium are the spins alone, without the orbital moments that spin–orbit coupling brings. The real moments on uranium, and their order, may be quite different, or they may vanish.", "In our tests on UO₂, CeO₂ and CeF₃, the gap in r²SCAN+U was about 1 to 3 eV too narrow (against the measured gaps in Chen and Kaltsoyannis, J. Phys. Chem. C 126, 11426, 2022; Lukens et al., Chemical Science, 2023; and Itoh et al., Journal of Luminescence, 2009).", "With spin–orbit coupling a gap in r²SCAN+U is usually too narrow, so it needn't be nearer the real one than the gap without.", "r²SCAN+U can choose the wrong magnetic order, or give one to a crystal that really has none.", "With a U, an order of the f orbitals can distort a crystal far more than it really does."], "caution": "Some of these results are doubtful; see the notes after them.", "values": {"curie_temperature_K": null}, "structure": {"cell": {"a": 6.147, "b": 23.745, "c": 6.147}, "sites": [["Cs", "4c", 0, 0.0582, 0.25], ["Cs", "4c", 0, 0.4414, 0.25], ["K", "4c", 0, 0.25, 0.25], ["U", "4c", 0, 0.6607, 0.25], ["U", "4c", 0, 0.8406, 0.25], ["O", "4c", 0, 0.5786, 0.25], ["O", "4c", 0, 0.7482, 0.25], ["O", "4c", 0, 0.9237, 0.25], ["O", "16h", 0.2454, 0.3378, 0.5043]], "relaxed_in": "r²SCAN+U (U = 1 eV on uranium)", "starting_structure": "a calculated one from the Alexandria database"}, "ground_state": {"method": "r²SCAN+U", "program": "dft", "energy_above_hull_meV_per_atom": 28, "magnetic_order": "ferromagnetic"}, "notes_on_the_results": {"notes": ["Because of the f moments of U, none of the figures below is given as a value.", "In this calculation it is an insulator, with a gap of 0.41 eV. That is judged on a k-mesh, between whose points so narrow a gap may close. Its spins are U2 1.00 μB, with what they induce around them. Spin–orbit coupling is left out, and the functional describes the f moments of U badly, so what follows may be far from the truth.", "The chief couplings in meV, each with the first atom's number of such neighbours: U2–U2 0.00 (4 at 6.12 Å), +0.02 (4 at 8.69 Å).", "All of one atom's couplings add up to: U2 +0.05 meV. The model fades them out between 7 and 14 Å, and each sum is of the faded ones, though the chief couplings are given whole.", "Cooled in UppASD, the model ends in a spiral or canted state, 0.02 meV per spin below this order. That gain is 36.6% of the cooled state's energy. In that state the U2–U2 pairs at 6.12 Å that are parallel in this order have a mean cosine of 0.00, and the U2–U2 pairs at 6.15 Å that are parallel in this order have a mean cosine of −1.00.", "In a classical Monte Carlo (UppASD) the cooled state orders at 0.18 K, against 0.33 K in mean field. That state isn't the collinear order that was calculated. Couplings from small turns may not hold so far from the calculated order, so they suggest only that turning some spins would lower it. In one direction its order has next to no stiffness, since its layers or chains are hardly coupled or since couplings cancel, and a lone layer or chain of such spins never quite orders. So the Monte Carlo's figure is only an estimate: the temperature at which the order spreads across the finite sample that was simulated, or across one of its layers. Whether and where the real crystal orders would depend on its anisotropy and on quantum fluctuations, which are left out. The Curie–Weiss temperature is +0.21 K for these classical spins.", "In our tests this response put near neighbours' couplings up to about 4 meV too far in favour of the order that it started from. With couplings as weak as these, that can decide whether the order is stable, and raise its temperature and its magnons' energies and speeds.", "The remaining notes are on the crystal's structure and ground state.", "The crystal's structure is within 0.1 Å of space group I4/mmm.", "The crystal's relaxation began in space group I4/mmm with 12 atoms in the primitive cell, and didn't keep that symmetry."]}, "run_times": {"this_property": ["r²SCAN single point (24 atoms, 36 k-points, spin-polarised, light settings): 2.4 min on 4 vCPUs (Intel Xeon).", "r²SCAN single point with exchange couplings (24 atoms, 100 k-points, spin-polarised): 14 min on 16 vCPUs (Intel Xeon).", "UppASD, classical Heisenberg Monte Carlo temperature scan with the model's ground state (2 spins and 60 couplings per cell, supercells of some thousands of spins): 99 s on 16 vCPUs (AMD EPYC).", "Together these used 4.4 vCPU-hours."]}}